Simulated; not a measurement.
{"formula": "CaCuN", "space_group": "P4_2/mmc", "property": "large polarons", "method": {"name": "r²SCAN, by Fröhlich's model and Feynman's solution of it, from the band masses, the Born charges and the vibrations at Γ", "program": "dft", "known_error": "In our tests on six simple semiconductors and halides, the electrons' coupling lay within 20% of the value that follows from measurements in five (listed by Devreese, arXiv:cond-mat/0004497) and was half of it in CuCl (whose measured phonon we took from memory), and holes, edges of d or f bands and compounds of Pb, Bi or Po weren't tested."}, "notes": ["Masses are in electron masses, at the polar phonons' energy from each band edge, and α is the Fröhlich coupling. The model leaves out short-range forces, which can trap a carrier whatever its α."], "caution": "Some of these results are doubtful; see the notes after them.", "structure": {"cell": {"a": 3.667, "c": 6.755}, "sites": [["Ca", "2e", 0, 0, 0.25], ["Cu", "2b", 0.5, 0.5, 0], ["N", "2c", 0, 0.5, 0]], "relaxed_in": "r²SCAN", "starting_structure": "a calculated one from the Alexandria database"}, "values": {"electron_frohlich_coupling": 0.284, "electron_polaron_binding_meV": 13, "electron_polaron_mass_m_e": 0.25, "hole_frohlich_coupling": null, "hole_polaron_binding_meV": null, "hole_polaron_mass_m_e": null, "mean_longitudinal_polar_phonon_meV": 47}, "ground_state": {"method": "r²SCAN", "program": "dft", "energy_above_hull_meV_per_atom": 0, "magnetic_order": "none"}, "notes_on_the_results": {"notes": ["ε∞ is 10.46 and ε₀ is 16.8, and 1/ε∞ − 1/ε₀, as a mean over directions, is 0.0368. The longitudinal polar modes that screen most lie between 22 and 97 meV. One mean stands for them only roughly.", "Electrons, at M: the conductivity mass is 0.24, and α uses ⟨√m⟩² = 0.19. Summed over the polar modes, α is 0.28, and with a mean phonon of 47 meV the length √(ħ/2mω) is 20.6 Å. The polaron is bound by 13.4 meV, and its mass is 0.25.", "Holes, at R: the conductivity mass is 1.5, and α uses ⟨√m⟩² = 2.4. Summed over the polar modes, α is 1.09, and with a mean phonon of 46 meV the length √(ħ/2mω) is 5.8 Å. That is only a few atomic spacings, so the model's values are rough. The polaron is bound by 51.4 meV, and its mass is 2.0. With the band's anisotropy, the coupling adds to the polaron's mass, to first order, as α = 1.69 would in a round band. By direction and band, the masses run from about 0.59 to 56 or more, so one mass stands for them only roughly. Many carriers would lie further from the edge than the band was followed, so the conductivity mass and the polaron's mass are rough. None of these numbers for the holes counts as a value, since in r²SCAN another valley at M, or a flat stretch of the band, lies within 0.05 eV of their edge, and the model leaves that out.", "Each band within 0.12 eV of an edge is calculated out to 0.4 Å⁻¹ from it, and interpolated smoothly between the calculated directions. The conductivity mass is from the carriers' mean squared speed in those bands, by Boltzmann's weights. Their kT is set to two fifths of the phonons' energy, so that a parabolic band's current would be carried at that energy.", "For the coupling and the range of masses, a band is taken as a parabola in each direction, which understates α and the polaron's mass where it flattens further out. Where it doesn't reach the phonons' energy, the parabola is fitted where it comes nearest to that, and is rough. In the coupling, a split-off band counts by its Boltzmann factor at 300 K, or is left out if it's over 0.04 eV away and flat in some direction. A polaron's mass is the conductivity mass times the factor that Feynman's whole solution gives for the ellipsoid that best fits its band.", "With so narrow a calculated gap, ε∞ and a light band's mass can be far off, and the polarons' values with them.", "The remaining notes are on the crystal's structure and ground state.", "In r²SCAN, a gap as narrow as this crystal's is often half the real one, or less."]}, "run_times": {"this_property": ["r²SCAN DFPT Γ-point phonons, permittivity and Born charges with their ground state (6 atoms, 392 k-points, 1,280-point k-mesh for the density and further k-points of its own for the field's response): 87 s on 4 vCPUs (AMD EPYC 9R45).", "r²SCAN single point with band energies, 4 runs (6 atoms, 294 k-points): from 6 s to 8 s (both of those: bands at 9 k-points) on 4 vCPUs (AMD EPYC), summing to 29 s.", "Together these used 7.7 vCPU-minutes."]}}